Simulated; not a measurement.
{"series": "added H (2/9 for each (1×1) cell), on H-ended (111) faces of the class: group IV", "what_changes": "the material, and with it the slab's cell and thickness", "about": "These values are gathered from the members' own records, and the series may have further members that aren't given here. A pair of members is compared in the methods that have both. The methods disagree on it if two put it in opposite orders, each by more than any stated margin, and it's otherwise too close to tell if one is within that margin. Signs are counted likewise. A percentage is null where the mean size is within the margin. Agreement between methods doesn't show that they're right.", "quantities": [{"quantity": "the mean energy of 1/2 H₂(g) → H(surface), in eV", "methods_and_checks": ["r²SCAN+rVV10, on the lowest structures that a search on learned potentials and DFT's relaxations found. A mean or a change counts from the starting surface. RPBE, rev-vdW-DF2 and HSE06 are single points on the r²SCAN+rVV10 structures and lattice, and of those only rev-vdW-DF2 has dispersion. The cell keeps the untreated lattice, so a modified layer can be strained. Energies have no zero-point, thermal or spin–orbit terms, and none is a barrier. Against measurements, r²SCAN+rVV10 overbound atoms on metals by a mean 12% of their bonds (28% for halogens), where RPBE erred by 5%, and its shifts of levels were off by 38%. Both missed our marks. No binding energy was checked on a semiconductor."], "members": [{"member": "Ge(111), with one H on each top Ge atom, at 1.6 per nm²", "note": "Back bonds broken in the cell: 1. Added atoms that lie beneath a neighbour: 0. Atoms other than H, N, O, S and halogens that lie over 1.2 Å from the starting places that they best match: 1 Ge (up to 1.5 Å).", "r²SCAN+rVV10": 0.39, "RPBE": 0.43, "rev-vdW-DF2": 0.39, "HSE06": 0.4}, {"member": "Si(111), with one H on each top Si atom, at 1.7 per nm²", "note": "Back bonds broken in the cell: 1. Added atoms that lie beneath a neighbour: 0. Atoms other than H, N, O, S and halogens that lie over 1.2 Å from the starting places that they best match: 1 Si (up to 1.5 Å).", "r²SCAN+rVV10": 0.29, "RPBE": 0.34, "rev-vdW-DF2": 0.29, "HSE06": 0.3}], "agreement": {"margin": 0.03, "all methods": {"on_each_member's_sign": {"agree": 2, "disagree": 0}, "on_each_pair's_order": {"agree": 1, "disagree": 0}}, "RPBE against r²SCAN+rVV10": {"on_each_member's_sign": {"agree": 2, "disagree": 0}, "on_each_pair's_order": {"agree": 1, "disagree": 0}, "mean_difference": 0.045, "mean_absolute_difference_as_percent_of_the_mean_size": 13.2, "mean_absolute_difference_in_changes_between_members_as_percent_of_their_mean_size": 10.0}, "rev-vdW-DF2 against r²SCAN+rVV10": {"on_each_member's_sign": {"agree": 2, "disagree": 0}, "on_each_pair's_order": {"agree": 1, "disagree": 0}, "mean_difference": 0.0, "mean_absolute_difference_as_percent_of_the_mean_size": 0.0, "mean_absolute_difference_in_changes_between_members_as_percent_of_their_mean_size": 0.0}, "HSE06 against r²SCAN+rVV10": {"on_each_member's_sign": {"agree": 2, "disagree": 0}, "on_each_pair's_order": {"agree": 1, "disagree": 0}, "mean_difference": 0.01, "mean_absolute_difference_as_percent_of_the_mean_size": 2.9, "mean_absolute_difference_in_changes_between_members_as_percent_of_their_mean_size": 0.0}}}, {"quantity": "the rise of the vacuum level over the slab's inside, in eV", "methods_and_checks": ["r²SCAN+rVV10, on the lowest structures that a search on learned potentials and DFT's relaxations found. A mean or a change counts from the starting surface. RPBE, rev-vdW-DF2 and HSE06 are single points on the r²SCAN+rVV10 structures and lattice, and of those only rev-vdW-DF2 has dispersion. The cell keeps the untreated lattice, so a modified layer can be strained. Energies have no zero-point, thermal or spin–orbit terms, and none is a barrier. Against measurements, r²SCAN+rVV10 overbound atoms on metals by a mean 12% of their bonds (28% for halogens), where RPBE erred by 5%, and its shifts of levels were off by 38%. Both missed our marks. No binding energy was checked on a semiconductor. A rebuilt layer's shift of levels depends on the structure that its search ended in, which all the methods share. In 76 such layers a second search moved it by a mean 22% (0.24 eV) in r²SCAN+rVV10, and by up to 2 eV, with a change of sign. It moved 78 plain overlayers' shifts by a mean 4%, and seven of those by 0.05 to 0.5 eV."], "members": [{"member": "Ge(111), with one H on each top Ge atom, at 1.6 per nm²", "r²SCAN+rVV10": 0.12, "RPBE": 0.12, "rev-vdW-DF2": 0.11, "HSE06": 0.12}, {"member": "Si(111), with one H on each top Si atom, at 1.7 per nm²", "r²SCAN+rVV10": 0.13, "RPBE": 0.13, "rev-vdW-DF2": 0.13, "HSE06": 0.14}], "agreement": {"margin": 0.03, "all methods": {"on_each_member's_sign": {"agree": 2, "disagree": 0}, "on_each_pair's_order": {"agree": 0, "disagree": 0, "too_close_to_tell": 1}}, "RPBE against r²SCAN+rVV10": {"on_each_member's_sign": {"agree": 2, "disagree": 0}, "on_each_pair's_order": {"agree": 0, "disagree": 0, "too_close_to_tell": 1}, "mean_difference": 0.0, "mean_absolute_difference_as_percent_of_the_mean_size": 0.0, "mean_absolute_difference_in_changes_between_members_as_percent_of_their_mean_size": null}, "rev-vdW-DF2 against r²SCAN+rVV10": {"on_each_member's_sign": {"agree": 2, "disagree": 0}, "on_each_pair's_order": {"agree": 0, "disagree": 0, "too_close_to_tell": 1}, "mean_difference": -0.005, "mean_absolute_difference_as_percent_of_the_mean_size": 4.0, "mean_absolute_difference_in_changes_between_members_as_percent_of_their_mean_size": null}, "HSE06 against r²SCAN+rVV10": {"on_each_member's_sign": {"agree": 2, "disagree": 0}, "on_each_pair's_order": {"agree": 0, "disagree": 0, "too_close_to_tell": 1}, "mean_difference": 0.005, "mean_absolute_difference_as_percent_of_the_mean_size": 4.0, "mean_absolute_difference_in_changes_between_members_as_percent_of_their_mean_size": null}}}]}